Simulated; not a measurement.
{"formula": "Rb2ThSi3O9", "space_group": "P6_3/m", "property": "Bader charges", "method": {"name": "r²SCAN, with Bader's analysis of the density", "program": "our DFT code", "known_error": "In our tests on over 100 crystals, our DFT code's and VASP's mean charges of an element differed by 0.01 e in the median, and by about 0.3 e at most, in perchlorates, where our DFT code's match a calculation with all the electrons."}, "notes": ["Sites are numbered by element in the order of the structure's list, and are given only where an element's atoms differ by 0.05 e or more.", "A Bader charge is not an oxidation state: in a salt it's usually smaller, and in an alloy it also counts how the atoms share the space.", "Our own script averages the atoms' charges, and gives any maximum of the density on a bond between two like atoms of a non-metal or metalloid to those atoms.", "The values leave out spin–orbit coupling.", "The remaining notes are on the crystal's structure and ground state.", "The gap in r²SCAN is typically 20 to 30% too narrow, by our tests."], "values": {"mean_charges_e": {"Rb": 0.89, "Th": 2.89, "Si": 3.32, "O": -1.63}, "charges_of_unlike_sites_e": {"O1": -1.71, "O2": -1.59}, "mean_basin_volumes_Å3": {"Rb": 27.7, "Th": 18.4, "Si": 2.8, "O": 18.2}}, "structure": {"cell": {"a": 7.312, "c": 10.644}, "sites": [["Rb", "4f", "1/3", "2/3", 0.0566], ["Th", "2b", 0, 0, 0], ["Si", "6h", 0.4013, 0.1316, 0.25], ["O", "6h", 0.4913, 0.3882, 0.25], ["O", "12i", 0.0288, 0.7548, 0.6224]], "relaxed_in": "r²SCAN", "starting_structure": "a measured one from the Crystallography Open Database"}, "ground_state": {"method": "r²SCAN", "program": "our DFT code", "energy_above_hull_meV_per_atom": 0, "magnetic_order": "none"}, "run_times": {"this_property": ["Our DFT code, r²SCAN single point with Bader charges (30 atoms, 100 k-points): 15 s on 16 vCPUs (AMD EPYC)."]}}